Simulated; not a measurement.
{"material": "amorphous Y₀.₇Ga₀.₃O₁.₅ on GaN", "family": "amorphous insulators on GaN and silicon carbide", "design": {"channel": "GaN", "host": "Y", "guest": "Ga", "share": 0.3, "nitrogen": 0}, "what": "one cell of amorphous Y₀.₇Ga₀.₃O₁.₅", "formula": "Ga12Y28O60", "method": "Quenched from the melt with the learned potential PET-MAD, which also gave the vibrations, and relaxed with its cell in r²SCAN (our DFT code). The gap with vibrations is from one snapshot, so its difference from the gap at rest is noisy. A gap is at Γ. It passes over one filled level for every 20 anions, and up to as many empty ones that are spread over fewer than ten atoms. The optical permittivity is from r²SCAN in VASP.", "check_against_measurements": {"summary": "Barriers for holes were compared with 18 photoemission values from three groups, mostly of simple oxides on GaN. A change of insulator within one group's values was 0.63 eV off, against 1.03 eV for predicting no change, but among the metal oxides alone it was hardly better than predicting no change. Barriers for electrons failed the same check (1.6 eV off, no better than no change), and oxynitrides, the interface's own dipole and the other properties are unchecked.", "properties": {"barrier for holes": {"bar": "missed, with an error in a change of 0.63 eV, where 0.5 was allowed and predicting no change gives 1.03", "least_change_taken_as_resolved": "0.65 eV"}}, "failed": {"barrier for electrons": "an error in a change of 1.63 eV, against a bar of 0.50 and 1.60 for predicting no change"}}, "known_limit": "Against 12 measured cases on GaN and SiC, ten of this method's conduction edges were within about 0.8 eV, as often high as low. MgO's was about 3 eV too low, and that of an oxide of Al and Ti 1.5 eV too high. So a change in the barrier for electrons between insulators was no better than predicting none.", "caveats": ["By our own rule, a cell is partly crystallised if its cations' strongest Bragg peak is over half a perfect crystal's. Glassy ones have 0.15 to 0.4 of it, and some lie between.", "The hybrid's gaps of these glasses can miss those of real films by about 2 eV either way. Silica's is 9.9 eV against a measured 8.9 (Afanas'ev and Stesmans, 2000), and MgO's barriers on GaN are 2.3 eV for holes and 0.1 for electrons, against a measured 1.2 and 2.8 (Supardan and colleagues, 2019)."], "quench_ps": 14.7, "partly_crystallised": false, "density_g_cm3": 4.917, "optical_permittivity_zz": 3.574, "gap_ev": {"r2scan": 3.641, "hse06": 4.656, "dielectric_dependent_pbe0": 5.665, "dielectric_dependent_pbe0_with_vibrations": 5.347}, "cations": {"Ga": {"anions_around": 4.083, "median_bond_angstrom": 1.856}, "Y": {"anions_around": 6.179, "median_bond_angstrom": 2.285}}, "largest_force_left_ev_angstrom": 0.054, "structure_from_learned_potential": {"lattice_angstrom": [[11.398, 0.0, 0.0], [0.0, 11.398, 0.0], [0.0, 0.0, 11.398]], "sites_fractional": [["Y", 0.057, 0.4021, 0.9663], ["Y", 0.9504, 0.4587, 0.388], ["O", 0.3872, 0.6976, 0.4698], ["Ga", 0.5083, 0.9724, 0.723], ["Ga", 0.7444, 0.6873, 0.2857], ["O", 0.9827, 0.2976, 0.8014], ["Y", 0.7813, 0.4503, 0.1214], ["Ga", 0.7968, 0.5181, 0.855], ["O", 0.7753, 0.1105, 0.2762], ["O", 0.7062, 0.4116, 0.9428], ["Y", 0.5461, 0.6846, 0.9191], ["O", 0.9138, 0.5422, 0.9584], ["Y", 0.5615, 0.8141, 0.4534], ["Ga", 0.0964, 0.6586, 0.29], ["O", 0.7755, 0.4352, 0.3144], ["O", 0.4221, 0.8753, 0.3157], ["O", 0.6951, 0.8444, 0.301], ["Y", 0.5191, 0.978, 0.0417], ["O", 0.2319, 0.4544, 0.0241], ["O", 0.2954, 0.2262, 0.2273], ["Y", 0.442, 0.2959, 0.6132], ["Y", 0.147, 0.3533, 0.6648], ["Y", 0.7496, 0.0648, 0.5074], ["O", 0.1142, 0.494, 0.8043], ["O", 0.8425, 0.9034, 0.5267], ["O", 0.2556, 0.5561, 0.6345], ["O", 0.8501, 0.0754, 0.8357], ["O", 0.5707, 0.333, 0.7592], ["Y", 0.2526, 0.8343, 0.415], ["O", 0.3305, 0.0306, 0.0391], ["Y", 0.3078, 0.5211, 0.4516], ["O", 0.4286, 0.9005, 0.5954], ["Ga", 0.8837, 0.3314, 0.6714], ["O", 0.8549, 0.6531, 0.3987], ["Ga", 0.0451, 0.941, 0.1323], ["Y", 0.3766, 0.7293, 0.6679], ["Y", 0.6883, 0.1613, 0.7905], ["Y", 0.9286, 0.7108, 0.0539], ["O", 0.5068, 0.4588, 0.5291], ["Y", 0.1078, 0.6625, 0.7006], ["O", 0.4734, 0.5905, 0.768], ["O", 0.2452, 0.7098, 0.2596], ["Y", 0.3758, 0.3856, 0.1248], ["Y", 0.4284, 0.6971, 0.2292], ["Ga", 0.7632, 0.9534, 0.2116], ["Y", 0.3052, 0.5113, 0.8518], ["O", 0.7805, 0.2154, 0.6272], ["O", 0.4508, 0.2768, 0.9836], ["O", 0.9377, 0.7177, 0.6336], ["O", 0.5543, 0.2411, 0.3937], ["O", 0.9059, 0.8767, 0.1832], ["O", 0.7089, 0.6506, 0.8232], ["O", 0.4472, 0.789, 0.0574], ["O", 0.9944, 0.5875, 0.1913], ["O", 0.3177, 0.3318, 0.7627], ["O", 0.1237, 0.5437, 0.4033], ["O", 0.9222, 0.327, 0.0882], ["Y", 0.0445, 0.1181, 0.841], ["Ga", 0.8441, 0.9698, 0.9563], ["O", 0.6372, 0.7264, 0.6071], ["O", 0.2012, 0.8167, 0.6094], ["Y", 0.6227, 0.5445, 0.6582], ["O", 0.611, 0.3446, 0.1731], ["O", 0.9704, 0.0481, 0.0294], ["O", 0.1084, 0.8215, 0.051], ["O", 0.796, 0.4627, 0.7052], ["Y", 0.7838, 0.8119, 0.7065], ["Y", 0.2483, 0.0077, 0.6372], ["O", 0.4686, 0.8436, 0.8254], ["O", 0.716, 0.9719, 0.0558], ["O", 0.0159, 0.2756, 0.3329], ["O", 0.8684, 0.8252, 0.8949], ["O", 0.5941, 0.6419, 0.3321], ["O", 0.1277, 0.1557, 0.6619], ["O", 0.1653, 0.2091, 0.9768], ["O", 0.668, 0.9935, 0.687], ["O", 0.4081, 0.4977, 0.277], ["O", 0.2124, 0.998, 0.8302], ["Ga", 0.2291, 0.1347, 0.1094], ["Y", 0.9425, 0.1808, 0.1907], ["O", 0.9854, 0.3863, 0.5614], ["O", 0.2601, 0.0375, 0.4393], ["O", 0.5898, 0.0048, 0.4503], ["O", 0.5331, 0.0701, 0.8724], ["Y", 0.4432, 0.0633, 0.3565], ["O", 0.4111, 0.1136, 0.6832], ["Y", 0.5854, 0.4423, 0.3516], ["Ga", 0.9289, 0.7745, 0.4782], ["Y", 0.2695, 0.8537, 0.9486], ["Ga", 0.6308, 0.2044, 0.2503], ["O", 0.2513, 0.7044, 0.833], ["O", 0.2747, 0.3246, 0.5042], ["O", 0.4736, 0.5151, 0.9892], ["O", 0.5413, 0.085, 0.1932], ["Ga", 0.5495, 0.3843, 0.9153], ["O", 0.7548, 0.6483, 0.1279], ["O", 0.0605, 0.793, 0.3844], ["Y", 0.1806, 0.2055, 0.3859], ["Y", 0.3493, 0.1646, 0.8686], ["O", 0.1153, 0.0659, 0.2107]]}, "structure_after_r2scan": {"lattice_angstrom": [[11.455, 0.316, 0.244], [0.316, 11.213, 0.158], [0.244, 0.158, 11.286]], "sites_fractional": [["Y", 0.0673, 0.4261, 0.0136], ["Y", 0.954, 0.4547, 0.3657], ["O", 0.3729, 0.7068, 0.4624], ["Ga", 0.5101, 0.9735, 0.7251], ["Ga", 0.7412, 0.6839, 0.2861], ["O", 0.9779, 0.3184, 0.7909], ["Y", 0.7679, 0.4435, 0.1083], ["Ga", 0.8099, 0.49, 0.8392], ["O", 0.7761, 0.1048, 0.2757], ["O", 0.7174, 0.3764, 0.9267], ["Y", 0.5474, 0.6829, 0.9137], ["O", 0.8996, 0.5335, 0.957], ["Y", 0.5519, 0.8217, 0.4522], ["Ga", 0.1119, 0.6518, 0.2645], ["O", 0.7764, 0.4332, 0.3057], ["O", 0.413, 0.8899, 0.3134], ["O", 0.6873, 0.8446, 0.295], ["Y", 0.5242, 0.9787, 0.049], ["O", 0.2478, 0.4595, 0.0492], ["O", 0.296, 0.2164, 0.2428], ["Y", 0.4387, 0.2991, 0.6157], ["Y", 0.1437, 0.3852, 0.6848], ["Y", 0.7417, 0.0582, 0.4989], ["O", 0.1182, 0.5122, 0.8386], ["O", 0.8376, 0.8914, 0.5157], ["O", 0.2303, 0.5685, 0.6352], ["O", 0.8594, 0.0892, 0.8311], ["O", 0.5691, 0.3353, 0.7544], ["Y", 0.2359, 0.8497, 0.4071], ["O", 0.3345, 0.0339, 0.0447], ["Y", 0.302, 0.5256, 0.4528], ["O", 0.427, 0.9037, 0.6004], ["Ga", 0.8943, 0.3176, 0.6495], ["O", 0.8589, 0.6439, 0.3884], ["Ga", 0.0453, 0.924, 0.1245], ["Y", 0.371, 0.7293, 0.6651], ["Y", 0.6911, 0.1642, 0.785], ["Y", 0.9183, 0.7061, 0.042], ["O", 0.5, 0.4658, 0.5325], ["Y", 0.1026, 0.689, 0.7268], ["O", 0.47, 0.5885, 0.769], ["O", 0.2458, 0.7304, 0.2375], ["Y", 0.387, 0.3738, 0.1449], ["Y", 0.4314, 0.703, 0.2343], ["Ga", 0.7646, 0.9501, 0.2058], ["Y", 0.3104, 0.5144, 0.8719], ["O", 0.7886, 0.2079, 0.6121], ["O", 0.4522, 0.2785, 0.9855], ["O", 0.9418, 0.7045, 0.6289], ["O", 0.5486, 0.2467, 0.3982], ["O", 0.9061, 0.8631, 0.1802], ["O", 0.7116, 0.6321, 0.8184], ["O", 0.4584, 0.7901, 0.0596], ["O", 0.0175, 0.5764, 0.163], ["O", 0.3105, 0.3389, 0.773], ["O", 0.1338, 0.5234, 0.3696], ["O", 0.9199, 0.3245, 0.0927], ["Y", 0.0455, 0.1402, 0.8535], ["Ga", 0.8511, 0.971, 0.9442], ["O", 0.6307, 0.7243, 0.6048], ["O", 0.1937, 0.8304, 0.6149], ["Y", 0.6217, 0.5366, 0.6563], ["O", 0.6069, 0.3447, 0.1746], ["O", 0.9693, 0.0419, 0.0257], ["O", 0.1027, 0.8074, 0.0296], ["O", 0.8013, 0.4541, 0.6826], ["Y", 0.7781, 0.7992, 0.6973], ["Y", 0.2509, 0.0125, 0.6479], ["O", 0.4625, 0.8464, 0.8264], ["O", 0.7218, 0.9715, 0.049], ["O", 0.02, 0.2679, 0.3214], ["O", 0.8726, 0.8237, 0.8782], ["O", 0.5935, 0.6437, 0.3406], ["O", 0.1282, 0.1718, 0.655], ["O", 0.1561, 0.2195, 0.0016], ["O", 0.6704, 0.9896, 0.6852], ["O", 0.4136, 0.5039, 0.2815], ["O", 0.2111, 0.0126, 0.8425], ["Ga", 0.2265, 0.1313, 0.1299], ["Y", 0.9483, 0.1701, 0.1912], ["O", 0.0066, 0.3668, 0.5394], ["O", 0.2471, 0.0471, 0.4505], ["O", 0.58, 0.0117, 0.448], ["O", 0.539, 0.07, 0.8747], ["Y", 0.4257, 0.0787, 0.3562], ["O", 0.4109, 0.1165, 0.6909], ["Y", 0.5867, 0.4441, 0.3556], ["Ga", 0.9304, 0.7591, 0.47], ["Y", 0.2777, 0.8573, 0.9574], ["Ga", 0.6305, 0.2007, 0.2555], ["O", 0.2608, 0.7114, 0.8389], ["O", 0.2766, 0.3369, 0.5187], ["O", 0.4891, 0.5138, 0.9949], ["O", 0.5423, 0.0908, 0.1952], ["Ga", 0.5565, 0.3795, 0.9161], ["O", 0.754, 0.6452, 0.1283], ["O", 0.0622, 0.7763, 0.3753], ["Y", 0.1493, 0.2229, 0.4486], ["Y", 0.3507, 0.1681, 0.8798], ["O", 0.1156, 0.036, 0.2094]]}, "run_times": ["r²SCAN and HSE06 on the channel's crystal in our DFT code (4 atoms): 11 s on 16 vCPUs (Intel Xeon).", "melt, quench and vibrations of the glass with PET-MAD, 6 runs (100 atoms): 1,458 to 2,044 s each on 4 vCPUs (AMD EPYC).", "r²SCAN relaxation of the glass in our DFT code, 6 runs (100 atoms): 153 to 437 s each on 16 vCPUs (AMD EPYC, Intel Xeon).", "levels of the glass in our DFT code, once with HSE06 and twice with dielectric-dependent PBE0, 6 runs (100 atoms): 248 to 917 s each on 16 vCPUs (AMD EPYC, Intel Xeon).", "melt and quench of the insulator on the channel with PET-MAD, 10 runs (287 atoms): 673 to 2,195 s each on 16 vCPUs (AMD EPYC, Intel Xeon).", "r²SCAN relaxation of the stack in our DFT code, 10 runs (377 atoms): 387 to 1,108 s each on 16 vCPUs (Intel Xeon)."]}